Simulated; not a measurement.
{"formula": "Y2SnSe4", "space_group": "C2/m", "property": "band gap under pressure", "method": {"name": "r²SCAN+rVV10, from cells of slightly less and more volume with the shape and atoms relaxed, at 0 K", "program": "dft", "known_error": "In our tests of r²SCAN on nine mostly stiff crystals without moments, the gap's dE/d ln V was on average 1.0 eV from the measured one and its dE/dP 7 meV per GPa, though a soft crystal's error per GPa can be many times that."}, "notes": ["The slopes leave out spin–orbit coupling, which can change them."], "caution": "The crystal's structure or ground state is in some doubt; see the notes after the results.", "values": {"gap_slope_with_pressure_meV_per_GPa": -75.9, "gap_slope_with_log_volume_eV": 3.42, "least_direct_gap_slope_with_log_volume_eV": 3.64, "hydrostatic_bulk_modulus_GPa": 45.1}, "structure": {"cell": {"a": 15.382, "b": 4.127, "c": 7.139, "beta": 115.51}, "sites": [["Y", "4i", 0.2691, 0, 0.2793], ["Sn", "2a", 0, 0, 0], ["Se", "4i", 0.1291, 0, 0.4522], ["Se", "4i", 0.3577, 0, 0.0036]], "relaxed_in": "r²SCAN+rVV10", "starting_structure": "a calculated one from the Alexandria database"}, "ground_state": {"method": "r²SCAN+rVV10", "program": "dft", "energy_above_hull_meV_per_atom": 70, "band_gap_eV": 0.92, "band_gap_with_spin_orbit_eV": 0.9, "magnetic_order": "none"}, "notes_on_the_results": {"notes": ["With 2% less and more volume (steps of 0.02 in ln V), and the shape and atoms relaxed, the pressure changes by +0.94 and −0.87 GPa, which is a bulk modulus of 45.1 GPa. Each 1% of volume changes a by 0.51%, b by 0.24% and c by 0.29%, and the angles too.", "The r²SCAN+rVV10 gap changes by −71 meV when squeezed and by +66 meV when stretched, so dE/d ln V is 3.42 eV and dE/dP is −75.9 meV per GPa.", "The least direct gap changes by −74 meV when squeezed and by +71 meV when stretched, so its dE/d ln V is 3.64 eV and its dE/dP is −80.7 meV per GPa.", "The remaining notes are on the crystal's structure and ground state.", "At its size, the gap in r²SCAN+rVV10 is typically 20 to 40% too narrow, by our tests, and can be under half the real one."]}, "run_times": {"this_property": ["r²SCAN+rVV10 relaxation in a fixed cell, 7 runs (7 atoms, 192 k-points): from 6 s (1 step) to 17 s (5 steps) on 16 vCPUs (AMD EPYC), summing to 88 s.", "r²SCAN+rVV10 single point with band energies, 3 runs (7 atoms, 135 k-points): from 11 s (bands at 35 k-points) to 12 s (bands at 45 k-points) on 4 vCPUs (AMD EPYC), summing to 35 s.", "Together these used 26 vCPU-minutes."]}}